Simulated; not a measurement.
{"formula": "NbRhP", "space_group": "Pnma", "property": "surface energy and work function", "of": {"face": "(0 0 1)", "termination": "Nb, with P at 0.29 Å beneath it as cut"}, "method": {"name": "r²SCAN on a slab", "program": "dft", "known_error": "In our r²SCAN tests, work functions were 0.2 eV too low on average and up to 0.7 (37 faces of 16 crystals), and five elements' mean surface energies within 21% of measurement; compounds' are untested."}, "notes": ["The surface stress is rough: in our test on one face of a metal, it went from 0.8 to 1.9 N/m with the mesh and the thickness.", "The cut breaks 25.2 Nb–Rh (2.92 to 2.93 Å), 16.8 Nb–P (2.72 Å), 8.4 Nb–Nb (3.39 Å) and 8.4 Rh–P (2.36 Å) bonds per nm², for the two new faces together.", "The slab is bare and stoichiometric. A learned potential (PET-OMat) chose its cut and starting positions, from which r²SCAN relaxed it. A reconstruction may have been missed, and no other thickness was tried."], "structure": {"cell": {"a": 6.352, "b": 3.744, "c": 7.156}, "sites": [["Nb", "4c", 0.0304, 0.25, 0.1665], ["Rh", "4c", 0.1483, 0.25, 0.5612], ["P", "4c", 0.2653, 0.25, 0.874]], "relaxed_in": "r²SCAN", "starting_structure": "a calculated one from the Materials Project", "slab": {"atoms": 24, "thickness_A": 14.3, "surface_cell": {"a": 3.74, "b": 6.35, "gamma": 90.0}}}, "values": {"surface_energy_J_per_m2": 2.23, "work_function_eV": 4.11, "tensile_surface_stress_averaged_over_directions_N_per_m": 2.6, "outer_atoms_move_out_from_slab_middle_A": {"Nb": -0.18}}, "ground_state": {"method": "r²SCAN", "program": "dft", "energy_above_hull_meV_per_atom": 0, "magnetic_order": "none"}, "run_times": {"this_property": ["The learned potential PET-OMat, first guess at the structure, which DFT may not use (12 atoms): 9 s on 4 vCPUs (Intel Xeon).", "The learned potential PET-OMat, screening and relaxations of candidate slabs, 3 runs (at most 112 atoms): from 51 s (1 face) to 2.3 min (13 faces) on 16 vCPUs, summing to 4.1 min.", "r²SCAN relaxation in a fixed cell, 3 runs (cell with vacuum, 7 steps): from 52 s (24 atoms, 60 k-points) to 2.1 min (60 atoms, 24 k-points) on 16 vCPUs (AMD EPYC), summing to 3.9 min.", "r²SCAN single point, 6 runs: from 20 s (12 atoms, 1,350 k-points) to 81 s (60 atoms, 48 k-points, cell with vacuum) on 16 vCPUs (AMD EPYC), summing to 3.8 min.", "Together these used 3.2 vCPU-hours.", "These runs were for 3 cuts of its faces together."]}}